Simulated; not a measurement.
{"material": "K₀.₅Na₀.₅Ta₀.₂₅Nb₀.₇₅O₃/SrSnO₃ on SrSnO₃(001)", "family": "junctions of perovskite oxides", "design": {"substrate": "SrSnO3", "face": "001", "first": "K0.5Na0.5Ta0.25Nb0.75O3", "second": "SrSnO3"}, "junction": "K₀.₅Na₀.₅Ta₀.₂₅Nb₀.₇₅O₃/SrSnO₃ on SrSnO₃(001)", "structure": "perovskite", "substrate": "SrSnO₃", "face": "(001)", "method": {"program": "dft", "version": "0.2.0 for most permittivities and relaxations of superlattices", "settings": "PAW at 520 eV. Each layer is relaxed in r²SCAN as a strained bulk crystal. Its band edges are those of a dielectric-dependent hybrid, which is PBE0 with its share of exact exchange set once to the inverse of the layer's electronic permittivity in r²SCAN. r²SCAN adds the shifts from a finer k-mesh and from spin–orbit coupling. The potentials at the atoms of an r²SCAN superlattice line up the two layers, whose middles are held while the interfaces relax, and the barriers are the mean of its two interfaces'."}, "check_against_measurements": {"summary": "The barrier for holes was compared with five measured junctions (Schafranek et al., 2011; Treske et al., 2015; Baniecki et al., 2017; Kim et al., 2019; Hoffmann et al., 2026), which are too few for a verdict. Two of the five are photoemission values that their authors think 0.3 and 0.4 eV too small, and two more junctions were left out since laboratories disagree. Its mean error was 0.58 eV in a value, more than the measured values' mean size of 0.34 eV, and 0.43 eV in a change between two junctions, which beats predicting no change (0.73 eV) only through one of the five. Two barriers calculated as 1.1 eV were measured as 0.16 and 0.30 eV, and one calculated as −0.54 eV as 0.15 eV. HSE06, which hadn't been chosen beforehand, did better on the same five, with 0.37 eV in a value and 0.16 eV in a change. The barrier for electrons did worse than predicting no change, with a mean error of 1.2 eV on six junctions, whose values were derived from valence offsets and gaps, or from tunnelling fits that their authors call underestimates (Kim et al., 2017 and 2019; Cho et al., 2021). Alloys and the gaps are unchecked.", "properties": {"barrier for holes": {"bar": "missed, with too few cases, an error in a change of 0.43 eV, against a bar of 0.35 and 0.73 for predicting no change, and an error in a value of 0.58 eV, against a bar of 0.17", "least_change_taken_as_resolved": "0.75 eV"}}, "failed": {"barrier for electrons": "an error in a change of 0.83 eV, against a bar of 0.13 and 0.27 for predicting no change"}}, "warnings": "An alloy is one small ordered cell, the interfaces are undoped, and the atoms don't vibrate. Whether a layer could be grown, or would relax its strain, separate or take another structure, is untested. Each bulk layer keeps a centre of inversion, so a ferroelectric is calculated unpolarised. The superlattice's free planes can polarise. In five junctions with a titanate, barring their moves in the plane changed the r²SCAN line-up by up to 0.05 eV. Relaxed in the DFT code's r²SCAN, eleven alloys' lattice constants lay from 0.1% below to 0.8% above the interpolated ones, so an alloy's strains can be out by that much. Two B cations in equal amounts are in rock-salt order, whose gap may be far from a random alloy's. The layers share an AO plane at one interface and a BO₂ plane at the other, and the barriers are the mean of the two. Those planes leave no charge even where the cations' valences differ, so any electron gas is left out.", "definitions": "The barrier for electrons is the second layer's conduction edge less the first's, and that for holes is the first's valence edge less the second's. Of the four methods, the last is the result, and the only one that the check against measurements speaks of. The substrate only sets the lattice in the plane. Strain is positive under tension, against a lattice that in an alloy is interpolated linearly between calculated ones.", "barriers_from_the_first_layer_into_the_second_eV": {"r²SCAN": {"electrons": 0.472, "holes": 0.222}, "HSE06": {"electrons": 0.37, "holes": 0.356}, "dielectric-dependent hybrid": {"electrons": 0.518, "holes": 0.761}, "that hybrid with spin–orbit coupling": {"electrons": 0.54, "holes": 0.762}}, "calculated_alignment": "straddling (type I)", "layers": [{"material": "K₀.₅Na₀.₅Ta₀.₂₅Nb₀.₇₅O₃", "is_an_ordered_model_of_an_alloy": true, "strains_along_the_cell_vectors_in_the_plane_percent": [2.75, 2.75], "principal_strains_in_the_plane_percent": [2.75, 2.75], "strain_along_the_growth_percent": 0.14, "mean_bonds_A": {"Ta–O": 2.004, "Nb–O": 2.007}, "mean_B_O_B_angles_degrees": {"in the plane": 179.0, "across the plane": 179.9}, "electronic_permittivity_r2scan": 5.48, "share_of_exact_exchange": 0.183, "orbitals_of_the_edges_r2scan": {"valence": {"O 2p": 1.0}, "conduction": {"Ta 5d": 0.013, "Nb 4d": 0.986}}, "gap_eV": {"r²SCAN": 1.936, "HSE06": 2.816, "dielectric-dependent hybrid": 2.998, "that hybrid with spin–orbit coupling": 2.98}, "structure_before_relaxing_A": {"symbols": ["O", "O", "O", "O", "O", "O", "O", "O", "O", "O", "O", "O", "Ta", "Nb", "Nb", "Nb", "K", "Na", "K", "Na"], "cell": [[5.723, 0.0, 0.0], [0.0, 5.723, 0.0], [0.0, 0.0, 7.750948]], "positions": [[1.287675, 1.573825, -0.193753], [4.149175, 1.287675, 0.193753], [1.573825, 4.435325, -0.193753], [4.435325, 4.149175, 0.193753], [0.28618, 0.0, 1.937737], [2.57532, 2.8615, 1.937737], [1.287675, 1.573825, 4.069227], [4.149175, 1.287675, 3.681721], [1.573825, 4.435325, 4.069227], [4.435325, 4.149175, 3.681721], [-0.28618, 0.0, 5.813211], [3.14768, 2.8615, 5.813211], [0.0, 0.0, 0.0], [2.8615, 2.8615, 0.0], [0.0, 0.0, 3.875474], [2.8615, 2.8615, 3.875474], [2.8615, 0.0, 1.937737], [0.0, 2.8615, 1.937737], [2.8615, 0.0, 5.813211], [0.0, 2.8615, 5.813211]]}, "structure_after_relaxing_A": {"symbols": ["O", "O", "O", "O", "O", "O", "O", "O", "O", "O", "O", "O", "Ta", "Nb", "Nb", "Nb", "K", "Na", "K", "Na"], "cell": [[5.723, 0.0, 0.0], [0.0, 5.723, 0.0], [-6.1e-05, 2.4e-05, 7.889203]], "positions": [[1.416205, 1.440136, 7.888513], [4.306877, 1.440277, 0.000527], [1.416062, 4.282748, 7.888676], [4.306734, 4.282888, 0.00069], [0.000782, 0.000202, 1.973415], [2.860486, 2.861451, 1.970704], [1.418551, 1.444104, 3.945265], [4.304493, 1.444249, 3.944077], [1.418446, 4.278776, 3.945126], [4.304388, 4.278921, 3.943938], [5.722157, -0.000178, 5.915789], [2.862453, 2.861574, 5.918499], [-0.0, 0.0, 0.0], [2.8615, 2.8615, 0.0], [-3e-05, 1.2e-05, 3.944602], [2.86147, 2.861512, 3.944602], [2.861443, -6.4e-05, 1.975967], [3e-05, 2.861213, 1.980629], [2.861496, 8.9e-05, 5.913236], [-9.1e-05, 2.861811, 5.908574]]}}, {"material": "SrSnO₃", "is_an_ordered_model_of_an_alloy": false, "strains_along_the_cell_vectors_in_the_plane_percent": [0.0, 0.0], "principal_strains_in_the_plane_percent": [0.0, 0.0], "strain_along_the_growth_percent": -0.06, "mean_bonds_A": {"Sn–O": 2.06}, "mean_B_O_B_angles_degrees": {"in the plane": 158.3, "across the plane": 158.1}, "electronic_permittivity_r2scan": 3.98, "share_of_exact_exchange": 0.251, "orbitals_of_the_edges_r2scan": {"valence": {"O 2p": 0.992, "Sr 4p": 0.006}, "conduction": {"O 2s": 0.236, "O 2p": 0.208, "Sn 5s": 0.456, "Sr 4s": 0.007, "Sr 5s": 0.092}}, "gap_eV": {"r²SCAN": 2.631, "HSE06": 3.542, "dielectric-dependent hybrid": 4.276, "that hybrid with spin–orbit coupling": 4.281}, "structure_before_relaxing_A": {"symbols": ["O", "O", "O", "O", "O", "O", "O", "O", "O", "O", "O", "O", "Sn", "Sn", "Sn", "Sn", "Sr", "Sr", "Sr", "Sr"], "cell": [[5.723, 0.0, 0.0], [0.0, 5.723, 0.0], [0.0, 0.0, 8.094]], "positions": [[1.287675, 1.573825, -0.202339], [4.149175, 1.287675, 0.202339], [1.573825, 4.435325, -0.202339], [4.435325, 4.149175, 0.202339], [0.286166, 0.0, 2.0235], [2.575334, 2.8615, 2.0235], [1.287675, 1.573825, 4.249339], [4.149175, 1.287675, 3.844661], [1.573825, 4.435325, 4.249339], [4.435325, 4.149175, 3.844661], [-0.286166, 0.0, 6.0705], [3.147666, 2.8615, 6.0705], [0.0, 0.0, 0.0], [2.8615, 2.8615, 0.0], [0.0, 0.0, 4.047], [2.8615, 2.8615, 4.047], [2.8615, 0.0, 2.0235], [0.0, 2.8615, 2.0235], [2.8615, 0.0, 6.0705], [0.0, 2.8615, 6.0705]]}, "structure_after_relaxing_A": {"symbols": ["O", "O", "O", "O", "O", "O", "O", "O", "O", "O", "O", "O", "Sn", "Sn", "Sn", "Sn", "Sr", "Sr", "Sr", "Sr"], "cell": [[5.723, 0.0, 0.0], [0.0, 5.723, 0.0], [0.0, 0.0, 8.089537]], "positions": [[1.243903, 1.615774, 7.803698], [4.105403, 1.245726, 0.285839], [1.617597, 4.477274, 7.803698], [4.479097, 4.107226, 0.285839], [0.38416, 0.076092, 2.022384], [2.47734, 2.937592, 2.022384], [1.243903, 1.615774, 4.330608], [4.105403, 1.245726, 3.758929], [1.617597, 4.477274, 4.330608], [4.479097, 4.107226, 3.758929], [5.33884, -0.076092, 6.067153], [3.24566, 2.785408, 6.067153], [0.0, 0.0, -0.0], [2.8615, 2.8615, -0.0], [-0.0, 0.0, 4.044769], [2.8615, 2.8615, 4.044769], [2.892675, -0.151391, 2.022384], [-0.031175, 2.710109, 2.022384], [2.830325, 0.151391, 6.067153], [0.031175, 3.012891, 6.067153]]}}], "superlattice": {"thicknesses_A": {"K₀.₅Na₀.₅Ta₀.₂₅Nb₀.₇₅O₃": 21.7, "SrSnO₃": 26.3}, "atoms_held": [1, 3, 6, 8, 11, 14, 17, 20, 23, 26, 29, 31, 34, 36, 39, 42, 45, 48, 51, 53, 56, 59, 63, 66, 70, 73, 76, 79, 82, 85, 89, 92, 95, 98, 102, 105, 108, 111, 115, 118], "structure_before_relaxing_A": {"symbols": ["O", "O", "O", "O", "O", "O", "O", "O", "O", "O", "O", "O", "O", "O", "O", "O", "O", "O", "O", "O", "O", "O", "O", "O", "O", "O", "O", "O", "O", "O", "O", "O", "O", "Ta", "Ta", "Ta", "Nb", "Nb", "Nb", "Nb", "Nb", "Nb", "Nb", "Nb", "K", "K", "K", "Na", "Na", "Na", "K", "K", "Na", "Na", "Na", "O", "O", "O", "O", "O", "O", "O", "O", "O", "O", "O", "O", "O", "O", "O", "O", "O", "O", "O", "O", "O", "O", "O", "O", "O", "O", "O", "O", "O", "O", "O", "O", "O", "O", "O", "O", "O", "O", "O", "Sn", "Sn", "Sn", "Sn", "Sn", "Sn", "Sn", "Sn", "Sn", "Sn", "Sn", "Sn", "Sn", "Sr", "Sr", "Sr", "Sr", "Sr", "Sr", "Sr", "Sr", "Sr", "Sr", "Sr", "Sr", "Sr"], "cell": [[5.723, 0.0, 0.0], [0.0, 5.723, 0.0], [-0.000168, 6.6e-05, 47.986304]], "positions": [[1.416098, 1.440178, 47.985613], [1.416205, 1.440136, 7.888513], [1.416144, 1.44016, 15.777716], [4.306816, 1.440301, 7.88973], [4.306755, 1.440325, 15.778933], [1.415955, 4.28279, 47.985776], [1.416062, 4.282748, 7.888676], [1.416001, 4.282772, 15.777879], [4.306673, 4.282912, 7.889893], [4.306612, 4.282936, 15.779096], [0.000782, 0.000202, 1.973415], [0.000721, 0.000226, 9.862618], [0.00066, 0.00025, 17.751821], [2.860486, 2.861451, 1.970704], [2.860425, 2.861475, 9.859907], [2.860364, 2.861499, 17.74911], [1.418551, 1.444104, 3.945265], [1.41849, 1.444128, 11.834468], [1.418429, 1.444152, 19.723671], [4.304493, 1.444249, 3.944077], [4.304432, 1.444273, 11.83328], [4.304371, 1.444297, 19.722483], [1.418446, 4.278776, 3.945126], [1.418385, 4.2788, 11.834329], [1.418324, 4.278824, 19.723532], [4.304388, 4.278921, 3.943938], [4.304327, 4.278945, 11.833141], [4.304266, 4.278969, 19.722344], [5.722157, 5.722822, 5.915789], [5.722096, 5.722846, 13.804992], [2.862453, 2.861574, 5.918499], [2.862392, 2.861598, 13.807702], [2.862331, 2.861622, 21.696905], [-0.0, -0.0, -0.0], [5.722939, 2.4e-05, 7.889203], [5.722878, 4.8e-05, 15.778406], [2.861439, 2.861524, 7.889203], [2.861378, 2.861548, 15.778406], [5.72297, 1.2e-05, 3.944602], [5.722909, 3.6e-05, 11.833805], [5.722848, 6e-05, 19.723008], [2.86147, 2.861512, 3.944602], [2.861409, 2.861536, 11.833805], [2.861348, 2.86156, 19.723008], [2.861443, 5.722936, 1.975967], [2.861382, 5.72296, 9.86517], [2.861321, 5.722984, 17.754373], [3e-05, 2.861213, 1.980629], [-3.1e-05, 2.861237, 9.869832], [5.722908, 2.861261, 17.759035], [2.861496, 8.9e-05, 5.913236], [2.861435, 0.000113, 13.802439], [5.722909, 2.861811, 5.908574], [5.722848, 2.861835, 13.797777], [5.722787, 2.861859, 21.68698], [1.243735, 1.61584, 23.431853], [1.243735, 1.61584, 31.52139], [1.243735, 1.61584, 39.610927], [4.105235, 1.245792, 24.003531], [4.105235, 1.245792, 32.093068], [4.105235, 1.245792, 40.182605], [4.105403, 1.245726, 0.285839], [1.617429, 4.47734, 23.431853], [1.617429, 4.47734, 31.52139], [1.617429, 4.47734, 39.610927], [4.478929, 4.107292, 24.003531], [4.478929, 4.107292, 32.093068], [4.478929, 4.107292, 40.182605], [4.479097, 4.107226, 0.285839], [0.383992, 0.076158, 25.740076], [0.383992, 0.076158, 33.829613], [0.383992, 0.076158, 41.91915], [2.477172, 2.937658, 25.740076], [2.477172, 2.937658, 33.829613], [2.477172, 2.937658, 41.91915], [1.243735, 1.61584, 28.0483], [1.243735, 1.61584, 36.137837], [1.243735, 1.61584, 44.227374], [4.105235, 1.245792, 27.476621], [4.105235, 1.245792, 35.566158], [4.105235, 1.245792, 43.655695], [1.617429, 4.47734, 28.0483], [1.617429, 4.47734, 36.137837], [1.617429, 4.47734, 44.227374], [4.478929, 4.107292, 27.476621], [4.478929, 4.107292, 35.566158], [4.478929, 4.107292, 43.655695], [5.338672, 5.646974, 21.695308], [5.338672, 5.646974, 29.784845], [5.338672, 5.646974, 37.874382], [5.338672, 5.646974, 45.963919], [3.245492, 2.785474, 29.784845], [3.245492, 2.785474, 37.874382], [3.245492, 2.785474, 45.963919], [5.722832, 6.6e-05, 23.717692], [5.722832, 6.6e-05, 31.807229], [5.722832, 6.6e-05, 39.896766], [2.861332, 2.861566, 23.717692], [2.861332, 2.861566, 31.807229], [2.861332, 2.861566, 39.896766], [2.8615, 2.8615, -0.0], [5.722832, 6.6e-05, 27.762461], [5.722832, 6.6e-05, 35.851998], [5.722832, 6.6e-05, 43.941535], [2.861332, 2.861566, 27.762461], [2.861332, 2.861566, 35.851998], [2.861332, 2.861566, 43.941535], [2.892507, 5.571675, 25.740076], [2.892507, 5.571675, 33.829613], [2.892507, 5.571675, 41.91915], [5.691657, 2.710175, 25.740076], [5.691657, 2.710175, 33.829613], [5.691657, 2.710175, 41.91915], [2.830157, 0.151457, 21.695308], [2.830157, 0.151457, 29.784845], [2.830157, 0.151457, 37.874382], [2.830157, 0.151457, 45.963919], [0.031007, 3.012957, 29.784845], [0.031007, 3.012957, 37.874382], [0.031007, 3.012957, 45.963919]]}, "structure_after_relaxing_A": {"symbols": ["O", "O", "O", "O", "O", "O", "O", "O", "O", "O", "O", "O", "O", "O", "O", "O", "O", "O", "O", "O", "O", "O", "O", "O", "O", "O", "O", "O", "O", "O", "O", "O", "O", "Ta", "Ta", "Ta", "Nb", "Nb", "Nb", "Nb", "Nb", "Nb", "Nb", "Nb", "K", "K", "K", "Na", "Na", "Na", "K", "K", "Na", "Na", "Na", "O", "O", "O", "O", "O", "O", "O", "O", "O", "O", "O", "O", "O", "O", "O", "O", "O", "O", "O", "O", "O", "O", "O", "O", "O", "O", "O", "O", "O", "O", "O", "O", "O", "O", "O", "O", "O", "O", "O", "Sn", "Sn", "Sn", "Sn", "Sn", "Sn", "Sn", "Sn", "Sn", "Sn", "Sn", "Sn", "Sn", "Sr", "Sr", "Sr", "Sr", "Sr", "Sr", "Sr", "Sr", "Sr", "Sr", "Sr", "Sr", "Sr"], "cell": [[5.723, 0.0, 0.0], [0.0, 5.723, 0.0], [-0.000168, 6.6e-05, 47.986304]], "positions": [[1.381068, 1.44086, 47.740542], [1.416205, 1.440136, 7.888513], [1.419823, 1.460328, 15.719004], [4.306816, 1.440301, 7.88973], [4.29068, 1.471141, 15.809993], [1.462445, 4.38488, 47.74235], [1.416062, 4.282748, 7.888676], [1.405474, 4.301317, 15.760804], [4.306673, 4.282912, 7.889893], [4.319046, 4.300771, 15.827622], [0.131676, 0.076847, 1.973524], [0.000721, 0.000226, 9.862618], [0.091233, 0.103748, 17.749445], [2.672978, 2.879454, 2.013239], [2.860425, 2.861475, 9.859907], [2.675007, 2.835976, 17.75219], [1.410037, 1.468104, 4.031712], [1.41849, 1.444128, 11.834468], [1.352068, 1.467549, 19.916702], [4.277723, 1.469495, 3.891609], [4.304432, 1.444273, 11.83328], [4.180095, 1.319345, 19.648477], [1.405524, 4.31055, 4.012866], [1.418385, 4.2788, 11.834329], [1.537018, 4.405901, 19.842059], [4.323653, 4.303294, 3.888937], [4.304327, 4.278945, 11.833141], [4.409121, 4.15969, 19.508766], [5.682074, 5.777583, 5.917535], [5.722096, 5.722846, 13.804992], [2.902549, 2.881097, 5.925803], [2.862392, 2.861598, 13.807702], [3.128463, 2.909438, 21.639141], [-0.013309, 0.008635, 0.019906], [5.722939, 2.4e-05, 7.889203], [5.737675, -0.144908, 15.783382], [2.861439, 2.861524, 7.889203], [2.856911, 2.713465, 15.78148], [5.729206, -0.185708, 3.959912], [5.722909, 3.6e-05, 11.833805], [5.893345, 0.00567, 19.739884], [2.837714, 2.684742, 3.933389], [2.861409, 2.861536, 11.833805], [3.086155, 2.86, 19.705924], [2.864902, 5.664536, 1.975618], [2.861382, 5.72296, 9.86517], [2.907823, 5.660811, 17.7197], [-0.001638, 2.645874, 2.100223], [-3.1e-05, 2.861237, 9.869832], [5.883226, 2.70038, 17.671332], [2.866408, -0.048954, 5.932413], [2.861435, 0.000113, 13.802439], [5.698523, 2.676616, 5.968868], [5.722848, 2.861835, 13.797777], [5.856595, 3.005967, 21.767246], [1.244519, 1.616984, 23.369889], [1.243735, 1.61584, 31.52139], [1.240783, 1.618226, 39.618983], [4.084169, 1.223998, 23.883312], [4.105235, 1.245792, 32.093068], [4.102096, 1.240289, 40.187314], [4.313301, 1.384317, 0.059775], [1.656134, 4.517032, 23.492367], [1.617429, 4.47734, 31.52139], [1.622043, 4.479522, 39.621265], [4.451578, 4.137844, 23.985976], [4.478929, 4.107292, 32.093068], [4.483583, 4.101639, 40.188697], [4.401271, 4.272028, 0.091007], [0.362167, 0.112149, 25.720045], [0.383992, 0.076158, 33.829613], [0.370505, 0.073193, 41.923908], [2.492515, 2.89218, 25.722705], [2.477172, 2.937658, 33.829613], [2.49377, 2.928489, 41.926166], [1.24418, 1.619098, 28.046945], [1.243735, 1.61584, 36.137837], [1.223072, 1.628838, 44.218356], [4.101404, 1.241698, 27.476832], [4.105235, 1.245792, 35.566158], [4.08825, 1.216511, 43.715752], [1.625011, 4.484436, 28.013017], [1.617429, 4.47734, 36.137837], [1.640859, 4.494683, 44.210144], [4.487093, 4.102806, 27.455622], [4.478929, 4.107292, 35.566158], [4.497393, 4.084307, 43.708412], [5.4387, 5.587715, 21.626359], [5.34437, 5.641106, 29.77847], [5.338672, 5.646974, 37.874382], [5.449069, 5.683737, 45.992662], [3.242411, 2.7949, 29.779765], [3.245492, 2.785474, 37.874382], [3.180184, 2.827667, 45.970388], [5.74184, -0.004254, 23.690693], [5.722832, 6.6e-05, 31.807229], [5.721618, -0.001308, 39.897849], [2.849839, 2.862718, 23.697111], [2.861332, 2.861566, 31.807229], [2.863976, 2.859615, 39.898257], [2.870715, 2.87721, 0.008553], [5.722901, 0.005589, 27.748334], [5.722832, 6.6e-05, 35.851998], [5.734247, -0.011621, 43.948107], [2.864765, 2.860519, 27.750345], [2.861332, 2.861566, 35.851998], [2.852884, 2.852493, 43.950498], [2.895452, 5.578168, 25.714594], [2.892507, 5.571675, 33.829613], [2.891822, 5.568406, 41.931574], [5.693474, 2.723251, 25.691732], [5.691657, 2.710175, 33.829613], [5.695009, 2.707078, 41.933395], [2.907493, 0.091542, 21.756394], [2.828842, 0.150818, 29.772558], [2.830157, 0.151457, 37.874382], [2.862724, 0.090415, 45.992361], [0.031962, 3.01445, 29.774323], [0.031007, 3.012957, 37.874382], [0.006367, 2.937134, 46.022918]]}}, "run_times": ["r²SCAN relaxation of a strained layer in the DFT code, 4 runs (20 atoms): 24 to 51 s each on 16 vCPUs (AMD EPYC, Intel Xeon).", "r²SCAN bands and permittivity of a strained layer in the DFT code, 2 runs (20 atoms): 63 to 147 s each on 16 vCPUs (AMD EPYC, Intel Xeon).", "r²SCAN, HSE06, dielectric-dependent hybrid and spin–orbit levels of a strained layer in the DFT code, 2 runs (20 atoms): 184 to 271 s each on 16 vCPUs (Intel Xeon).", "r²SCAN relaxation of the superlattice (120 atoms): 180 s on 16 vCPUs (AMD EPYC)."]}